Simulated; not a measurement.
{"formula": "Hg3CdS4", "space_group": "Pmn2_1", "property": "band gap under pressure", "method": {"name": "r²SCAN+rVV10, from cells of slightly less and more volume with the shape and atoms relaxed, at 0 K", "program": "dft", "known_error": "In our tests of r²SCAN on nine mostly stiff crystals without moments, the gap's dE/d ln V was on average 1.0 eV from the measured one and its dE/dP 7 meV per GPa, though a soft crystal's error per GPa can be many times that."}, "notes": ["The slopes leave out spin–orbit coupling, which can change them."], "caution": "The crystal's structure or ground state is in some doubt; see the notes after the results.", "values": {"gap_slope_with_pressure_meV_per_GPa": 25.6, "gap_slope_with_log_volume_eV": -1.58, "least_direct_gap_slope_with_log_volume_eV": -1.58, "hydrostatic_bulk_modulus_GPa": 61.9}, "structure": {"cell": {"a": 8.323, "b": 7.209, "c": 6.791}, "sites": [["Hg", "2a", 0, 0.1672, 0], ["Hg", "4b", 0.2497, 0.3333, 0.4999], ["Cd", "2a", 0, 0.8327, 0.4997], ["S", "2a", 0, 0.1641, 0.6231], ["S", "2a", 0, 0.8332, 0.1262], ["S", "4b", 0.2486, 0.6673, 0.6229]], "relaxed_in": "r²SCAN+rVV10", "starting_structure": "a calculated one from the Alexandria database"}, "ground_state": {"method": "r²SCAN+rVV10", "program": "dft", "energy_above_hull_meV_per_atom": 36, "band_gap_eV": 0.27, "band_gap_with_spin_orbit_eV": 0.23, "magnetic_order": "none"}, "notes_on_the_results": {"notes": ["With 1% less and more volume (steps of 0.01 in ln V), and the shape and atoms relaxed, the pressure changes by +0.63 and −0.60 GPa, which is a bulk modulus of 61.9 GPa. Each 1% of volume changes a by 0.34%, b by 0.35% and c by 0.31%.", "The r²SCAN+rVV10 gap changes by +16 meV when squeezed and by −16 meV when stretched, so dE/d ln V is −1.58 eV and dE/dP is 25.6 meV per GPa.", "The gap stays direct, so the least direct gap has nearly the same slope.", "The remaining notes are on the crystal's structure and ground state.", "In r²SCAN+rVV10, a gap as narrow as this crystal's is often half the real one, or less."]}, "run_times": {"this_property": ["r²SCAN+rVV10 relaxation in a fixed cell, 8 runs (16 atoms, 96 k-points): from 18 s (1 step) to 37 s (5 steps) on 16 vCPUs (AMD EPYC), summing to 3.5 min.", "r²SCAN+rVV10 single point with band energies, 3 runs (16 atoms, 72 k-points, bands at 93 k-points): 25 to 29 s each on 16 vCPUs (AMD EPYC), summing to 82 s.", "Together these used 78 vCPU-minutes."]}}